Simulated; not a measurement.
{"material": "Pt₃Sn on BP(110)", "family": "metallic compounds on III–V and II–VI semiconductors", "design": {"semiconductor": "BP", "face": "(110)", "contact": "Pt3Sn"}, "name": "Pt₃Sn on BP(110)", "semiconductor": "BP", "semiconductor_face": "(110)", "contact": "Pt3Sn", "contact_structure": "relaxed from COD 1523555", "contact_space_group": "Pm-3m", "spin": "none, so any magnetic order is left out", "terminating_element": null, "segregated_element": null, "method": "Periodic cells of alternating semiconductor and contact, each with two interfaces and its own orientation of the contact, which takes the strain. The learned potential PET-MAD chose each cell's endings and arrangement. Our DFT code then relaxed all but the semiconductor's middle in r²SCAN (PAW, 480 eV). A barrier joins r²SCAN's Fermi level to the bulk's HSE06 band edges through the electrostatic potential in that middle, with spin–orbit coupling in the valence edge. It and the interface energy are means of the cell's two interfaces. The interface energy is against the bulk semiconductor and the strained contact, whose strain energy is the learned potential's, at the chemical potentials given, which are in the middle of any range that is left free, and against the pure element for any added atoms. That with no reservoir has each cell at the potentials that favour it least, of those that the two crystals allow. A relaxation has settled once its forces are under 0.12 eV/Å and the next step promises under 0.03 eV, or once they are under 0.35 eV/Å and two steps have gained under 0.03 eV.", "check_against_measurements": {"summary": "This method failed its comparison with measurements on such contacts. Against 47 published barriers of cleanly laid contacts on III–V crystals, nearly all pure metals and two on an antimony-covered face, it was 0.30 eV off (root mean square), and 0.19 eV too low on average. The difference between two contacts on one crystal was 0.22 eV off, which is worse than the 0.17 eV of predicting none, though the difference between two semiconductors under one metal did beat that. These compounds, the ordered alloys and interface energies are unchecked. So these values are this method's, and aren't known to be a real contact's.", "properties": {}}, "notes": ["with one cell, the barrier is that of the arrangement found, and another search could give a different one", "every interface is clean and at 0 K; the search lets the outer 3 to 4 Å of each crystal mix, which for a reactive metal can take up most or all of the contact, as that may be only 11 Å thick", "the search is short and can miss the lowest arrangement, and the barriers have no image lowering or band bending", "the k-mesh is shifted to leave out the zone's centre, so states at a band's very edge aren't sampled; a negative barrier means that the Fermi level lies in the band, and its size is rough", "VASP supplied the band edges' small steps from the k-mesh to the true extrema, and the spin–orbit shift"], "caution": "Some of these results are doubtful; see the notes after them.", "electron_barrier_eV": 0.93, "hole_barrier_eV": 1.02, "hse06_band_gap_eV": 1.95, "interface_energy_J_per_m2": 0.64, "interface_energy_with_no_reservoir_J_per_m2": 1.47, "values_are": "means over the cells", "cells_without_a_result": 0, "barrier_standard_error_eV": 0.31, "barrier_standard_error_is": "from the difference between a cell's two interfaces", "chemical_potentials_against_the_elements_eV": {"B": -0.48, "P": -0.48, "Pt": -0.28, "Sn": -0.85}, "cells": [{"contact_face": "(110)", "contact_strains_percent": [-2.5, -2.5], "area_angstrom2": 43.6, "formula": "B41P48Pt28Sn8", "electron_barrier_eV": 0.93, "hole_barrier_eV": 1.02, "interface_energy_J_per_m2": 0.64, "rough_electron_barriers_at_the_semiconductors_upper_and_lower_faces_from_the_field_in_its_middle_eV": [0.62, 1.24], "k_mesh": [6, 4, 1], "largest_force_eV_per_angstrom": 0.069, "relaxation_settled": true, "thickest_mixed_layer_angstrom": 1.1, "contact_atoms": 36, "contact_atoms_over_3.6_angstrom_from_the_semiconductors": 21, "structure_from_the_learned_potential": {"lattice_angstrom": [[3.205, 4.532, 0.0], [-6.409, 4.532, 0.0], [0.93, -3.177, 38.525]], "species": ["Pt", "Pt", "Pt", "Pt", "Pt", "Sn", "Sn", "Pt", "Pt", "Pt", "P", "Pt", "P", "Pt", "P", "P", "B", "B", "P", "B", "P", "P", "B", "P", "B", "B", "P", "B", "P", "B", "P", "P", "B", "B", "P", "P", "B", "B", "P", "B", "P", "B", "P", "B", "P", "B", "P", "B", "P", "B", "P", "B", "P", "B", "P", "B", "P", "B", "P", "B", "P", "B", "P", "B", "P", "B", "P", "B", "P", "B", "P", "B", "P", "B", "P", "B", "P", "B", "P", "B", "P", "B", "P", "B", "P", "B", "P", "P", "B", "B", "P", "P", "B", "B", "P", "P", "B", "P", "P", "P", "P", "Pt", "Pt", "Pt", "Pt", "Pt", "Pt", "Sn", "Sn", "Pt", "Pt", "Pt", "Pt", "Sn", "Sn", "Pt", "Pt", "Pt", "Pt", "Pt", "Pt", "Sn", "Sn", "Pt", "Pt"], "cartesian_positions_angstrom": [[1.188, 3.783, -17.805], [-3.649, 3.786, -17.699], [-2.028, 5.983, -17.57], [-0.28, 1.456, -17.609], [0.461, 6.108, -16.28], [-1.16, 3.705, -16.243], [-4.361, 6.111, -16.172], [2.357, 4.237, -15.438], [-1.637, 7.57, -15.339], [0.02, 4.711, -14.035], [-1.879, 6.0, -13.684], [-4.154, 5.255, -13.605], [-0.041, 0.372, -13.469], [-1.578, 2.007, -12.616], [0.135, 3.421, -12.153], [-3.317, 3.542, -12.114], [-4.71, 6.764, -12.025], [-1.623, 6.886, -11.983], [-3.215, 7.935, -11.887], [0.001, 4.499, -10.482], [1.603, 5.641, -10.461], [-1.59, 5.665, -10.451], [-3.195, 4.541, -10.426], [-4.794, 5.679, -10.394], [0.011, 0.017, -10.345], [-1.607, 2.278, -8.859], [0.003, 3.399, -8.846], [-1.585, 6.787, -8.825], [-3.2, 3.402, -8.834], [1.608, 2.277, -8.801], [-3.191, 7.929, -8.783], [-1.598, 1.133, -7.24], [0.002, 4.531, -7.231], [-3.199, 4.531, -7.22], [-1.596, 5.663, -7.218], [-4.801, 5.668, -7.207], [0.009, 0.003, -7.197], [-1.598, 6.797, -5.612], [-3.201, 3.399, -5.614], [1.607, 2.267, -5.606], [-3.202, 7.933, -5.603], [-1.6, 2.265, -5.621], [0.004, 3.4, -5.619], [-3.205, 4.532, -4.006], [-1.602, 5.665, -4.006], [0.0, 0.0, -4.006], [-4.807, 5.665, -4.006], [0.0, 4.532, -4.006], [-1.602, 1.133, -4.006], [-1.602, 6.798, -2.403], [-3.205, 3.399, -2.403], [1.602, 2.266, -2.403], [-3.205, 7.931, -2.403], [-1.602, 2.266, -2.403], [0.0, 3.399, -2.403], [-3.205, 4.532, -0.801], [-1.602, 5.665, -0.801], [0.0, 0.0, -0.801], [-4.807, 5.665, -0.801], [0.0, 4.532, -0.801], [-1.602, 1.133, -0.801], [-1.602, 6.798, 0.801], [-3.205, 3.399, 0.801], [1.602, 2.266, 0.801], [-3.205, 7.931, 0.801], [-1.602, 2.266, 0.801], [0.0, 3.399, 0.801], [-3.205, 4.532, 2.403], [-1.602, 5.665, 2.403], [0.0, 0.0, 2.403], [-4.807, 5.665, 2.403], [0.0, 4.532, 2.403], [-1.602, 1.133, 2.403], [-1.602, 6.798, 4.006], [-3.205, 3.399, 4.006], [1.602, 2.266, 4.006], [-3.205, 7.931, 4.006], [-1.602, 2.266, 4.006], [0.0, 3.399, 4.006], [-3.207, 4.521, 5.611], [-1.612, 5.661, 5.618], [0.004, 0.002, 5.625], [-4.802, 5.663, 5.591], [-0.008, 4.533, 5.607], [-1.605, 1.127, 5.623], [1.601, 2.299, 7.159], [-0.012, 3.393, 7.196], [-3.214, 3.366, 7.207], [-1.608, 2.258, 7.237], [-1.612, 6.78, 7.24], [-3.196, 7.937, 7.249], [-4.791, 5.648, 8.671], [-3.222, 4.512, 8.764], [-0.01, 4.502, 8.788], [-1.618, 5.633, 8.847], [-1.623, 1.134, 8.865], [-0.001, 0.045, 8.863], [-0.048, 3.523, 10.468], [-4.707, 6.776, 10.514], [-3.302, 3.696, 10.526], [-3.15, 8.268, 10.664], [-1.605, 6.596, 10.991], [-1.733, 2.168, 10.99], [-4.085, 5.241, 12.056], [0.18, 4.778, 12.278], [-0.321, 0.364, 12.645], [-3.459, 2.834, 13.325], [1.407, 2.796, 13.614], [-1.951, 5.183, 13.683], [-0.98, 2.847, 14.69], [-4.336, 5.098, 14.936], [-2.688, 7.434, 14.969], [0.636, 5.183, 14.97], [-3.443, 2.833, 16.372], [-0.28, 0.625, 16.422], [-1.861, 5.061, 16.418], [1.316, 2.855, 16.442], [0.526, 5.159, 17.861], [-2.666, 7.302, 17.915], [-1.054, 2.883, 17.935], [-4.288, 5.053, 17.828], [-1.855, 5.103, 19.442], [1.334, 2.859, 19.354], [-3.446, 2.863, 19.362], [-0.286, 0.555, 19.304]]}, "structure_relaxed_in_r2scan": {"lattice_angstrom": [[3.205, 4.532, 0.0], [-6.409, 4.532, 0.0], [0.934, -3.193, 38.629]], "species": ["Pt", "Pt", "Pt", "Pt", "Pt", "Sn", "Sn", "Pt", "Pt", "Pt", "P", "Pt", "P", "Pt", "P", "P", "B", "B", "P", "B", "P", "P", "B", "P", "B", "B", "P", "B", "P", "B", "P", "P", "B", "B", "P", "P", "B", "B", "P", "B", "P", "B", "P", "B", "P", "B", "P", "B", "P", "B", "P", "B", "P", "B", "P", "B", "P", "B", "P", "B", "P", "B", "P", "B", "P", "B", "P", "B", "P", "B", "P", "B", "P", "B", "P", "B", "P", "B", "P", "B", "P", "B", "P", "B", "P", "B", "P", "P", "B", "B", "P", "P", "B", "B", "P", "P", "B", "P", "P", "P", "P", "Pt", "Pt", "Pt", "Pt", "Pt", "Pt", "Sn", "Sn", "Pt", "Pt", "Pt", "Pt", "Sn", "Sn", "Pt", "Pt", "Pt", "Pt", "Pt", "Pt", "Sn", "Sn", "Pt", "Pt"], "cartesian_positions_angstrom": [[1.219, 3.905, -17.875], [-3.689, 3.856, -17.73], [-2.074, 6.042, -17.606], [-0.257, 1.594, -17.604], [0.44, 6.149, -16.277], [-1.201, 3.788, -16.279], [-4.369, 6.213, -16.113], [2.398, 4.304, -15.478], [-1.598, 7.598, -15.31], [0.055, 4.721, -14.037], [-1.856, 6.008, -13.681], [-4.135, 5.26, -13.608], [-0.022, 0.355, -13.462], [-1.587, 1.996, -12.598], [0.131, 3.423, -12.15], [-3.31, 3.522, -12.078], [-4.724, 6.754, -12.027], [-1.618, 6.869, -11.962], [-3.216, 7.914, -11.869], [-0.005, 4.491, -10.468], [1.6, 5.626, -10.44], [-1.596, 5.654, -10.428], [-3.202, 4.531, -10.409], [-4.8, 5.67, -10.39], [-0.0, 0.008, -10.33], [-1.611, 2.265, -8.852], [-0.004, 3.386, -8.832], [-1.592, 6.783, -8.812], [-3.204, 3.397, -8.818], [1.6, 2.266, -8.794], [-3.199, 7.92, -8.771], [-1.603, 1.123, -7.232], [-0.005, 4.524, -7.224], [-3.204, 4.525, -7.21], [-1.601, 5.66, -7.21], [-4.805, 5.662, -7.201], [0.003, -0.005, -7.19], [-1.601, 6.794, -5.607], [-3.203, 3.399, -5.61], [1.603, 2.263, -5.604], [-3.204, 7.93, -5.598], [-1.604, 2.261, -5.619], [0.001, 3.397, -5.614], [-3.205, 4.532, -4.006], [-1.602, 5.665, -4.006], [0.0, 0.0, -4.006], [-4.807, 5.665, -4.006], [0.0, 4.532, -4.006], [-1.602, 1.133, -4.006], [-1.602, 6.798, -2.403], [-3.205, 3.399, -2.403], [1.602, 2.266, -2.403], [-3.205, 7.931, -2.403], [-1.602, 2.266, -2.403], [0.0, 3.399, -2.403], [-3.205, 4.532, -0.801], [-1.602, 5.665, -0.801], [0.0, 0.0, -0.801], [-4.807, 5.665, -0.801], [0.0, 4.532, -0.801], [-1.602, 1.133, -0.801], [-1.602, 6.798, 0.801], [-3.205, 3.399, 0.801], [1.602, 2.266, 0.801], [-3.205, 7.931, 0.801], [-1.602, 2.266, 0.801], [0.0, 3.399, 0.801], [-3.205, 4.532, 2.403], [-1.602, 5.665, 2.403], [0.0, 0.0, 2.403], [-4.807, 5.665, 2.403], [0.0, 4.532, 2.403], [-1.602, 1.133, 2.403], [-1.602, 6.798, 4.006], [-3.205, 3.399, 4.006], [1.602, 2.266, 4.006], [-3.205, 7.931, 4.006], [-1.602, 2.266, 4.006], [0.0, 3.399, 4.006], [-3.204, 4.519, 5.605], [-1.606, 5.659, 5.615], [0.008, -0.001, 5.618], [-4.797, 5.663, 5.585], [-0.003, 4.53, 5.601], [-1.6, 1.126, 5.617], [1.61, 2.297, 7.15], [-0.007, 3.389, 7.184], [-3.206, 3.366, 7.198], [-1.602, 2.252, 7.228], [-1.603, 6.776, 7.237], [-3.185, 7.933, 7.232], [-4.782, 5.652, 8.659], [-3.216, 4.514, 8.759], [0.002, 4.498, 8.777], [-1.61, 5.627, 8.84], [-1.608, 1.122, 8.839], [0.008, 0.044, 8.83], [-0.061, 3.52, 10.468], [-4.693, 6.773, 10.528], [-3.294, 3.69, 10.524], [-3.142, 8.28, 10.633], [-1.603, 6.6, 10.975], [-1.731, 2.13, 10.972], [-4.15, 5.189, 12.057], [0.16, 4.789, 12.256], [-0.375, 0.169, 12.663], [-3.417, 2.847, 13.357], [1.195, 2.702, 13.644], [-1.965, 5.268, 13.666], [-1.087, 3.032, 14.946], [-4.299, 5.108, 14.957], [-2.768, 7.502, 14.94], [0.717, 5.205, 14.943], [-3.466, 2.886, 16.424], [-0.278, 0.654, 16.46], [-1.838, 5.246, 16.494], [1.305, 2.887, 16.483], [0.546, 5.214, 17.911], [-2.731, 7.353, 18.038], [-1.086, 2.982, 17.963], [-4.296, 5.067, 17.828], [-1.862, 5.16, 19.506], [1.307, 2.953, 19.455], [-3.471, 2.911, 19.469], [-0.27, 0.655, 19.322]]}}], "notes_on_the_results": {"notes": ["in cell 1 the two interfaces together are rich in the semiconductor's anions, as the search could choose among a face's endings and add atoms; a real contact with fewer to draw on could have another barrier", "the search could add or remove atoms at the chemical potentials given, as if from a reservoir, and the interface energy includes what that gained; had the two crystals been their only source, with pure elements left over, the same cells would give 1.47 J/m², or less if those elements reacted in turn"]}, "run_times": ["structure search with the learned potential PET-MAD (125 atoms): 648 s on 16 vCPUs (AMD EPYC).", "r²SCAN relaxation in our DFT code (125 atoms): 126 s on 16 vCPUs (AMD EPYC).", "r²SCAN single point in our DFT code (125 atoms): 375 s on 16 vCPUs (AMD EPYC)."]}